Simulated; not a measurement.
{"formula": "Sr2CoReO6", "space_group": "P2_1/c", "property": "refractive index and optical absorption", "method": {"name": "r²SCAN+U by independent particles, moved to HSE06's gap, without excitons, local fields, phonons or spin–orbit coupling", "program": "dft"}, "notes": ["Coordinates of k are in the reciprocal axes of the conventional cell.", "The remaining notes are on the crystal's structure and ground state.", "The ground state's two gaps alone don't show whether spin–orbit coupling has inverted the bands.", "The magnetic orders were compared without spin–orbit coupling, which is strong on Re, and can change which is lowest.", "r²SCAN+U can choose the wrong magnetic order, or give one to a crystal that really has none."], "caution": "Some of these results are doubtful; see the notes after them.", "structure": {"cell": {"a": 5.581, "b": 5.583, "c": 9.678, "beta": 124.88}, "sites": [["Sr", "4e", 0.2535, 0.0179, 0.7504], ["Co", "2a", 0, 0, 0], ["Re", "2d", 0.5, 0, 0.5], ["O", "4e", 0.2118, 0.0056, 0.2603], ["O", "4e", 0.2608, 0.7129, 0.0218], ["O", "4e", 0.3105, 0.2316, 0.0257]], "relaxed_in": "r²SCAN+U (U = 2.3 eV on Co)", "starting_structure": "a calculated one from the Materials Project"}, "values": {"refractive_index_at_589_nm": null, "onset_of_direct_absorption_at_1_per_μm_eV": null}, "ground_state": {"method": "r²SCAN+U", "program": "dft", "energy_above_hull_meV_per_atom": 0, "magnetic_order": "ferrimagnetic"}, "notes_on_the_results": {"notes": ["The unshifted direct gap is under 0.15 eV. The dipoles grow as one over that gap, and a shift doesn't shrink them, so the absorption near the edge can be far too high. So none of the figures in these notes is given as a value.", "Optical spectrum by independent particles, in the DFT code with r²SCAN+U, without excitons, local fields, phonons or spin–orbit coupling. Every transition is moved up by 0.89 eV, which makes the least direct gap 1.03 eV, as in HSE06. That is also its band gap.", "The transition across r²SCAN+U's least direct gap, at a point near k = (0.11, 0.35, −0.03), is weak: its Kane energy 2|p|²/m is 0.16 eV, as a mean over polarisations. No transition at that point up to 3.0 eV higher has a mean Kane energy of 1 eV. But absorption is strong just above that gap, from transitions at other k-points, so this one doesn't describe the edge, which is given no Kane energy.", "Averaged over polarisations, absorption reaches 1 per μm (10⁴ cm⁻¹) at 1.03 eV, which is at the band gap of 1.03 eV, and 10 per μm at 1.03 eV. At 589 nm (2.10 eV) it is 0.13 per μm.", "The polarisations' onsets lie close together: their spread, from where one reaches 1 per μm to where all do, is 0.05 eV.", "Up to 8 eV, the mean ε₂ has peaks of 22 at 1.2 eV, 3.9 at 3.1 eV and 6.3 at 4.9 eV.", "With the ions held, the mean permittivity is 10.54 in the static limit, for a long-wave index of 3.25 and a birefringence of 0.487. At 589 nm the mean refractive index is 1.64 (1.44 along b, 1.48 at 18° from c and 1.94 at 16° from a), with a birefringence of 0.492. That photon's energy lies above the direct gap, so the index there is the real part of a complex one, and can change fast with the wavelength. The mean index rises by 1.6416 from 656 to 486 nm, for an Abbe number of 0.4, which doesn't count, since the crystal absorbs at or near those wavelengths.", "Sunlight (AM1.5G) offers 46.4 mA/cm² above the band gap of 1.03 eV, of which a film 500 nm thick on a mirror, with no reflection at its front, absorbs 36.9. With only the radiative loss of a perfect absorber with that gap, the film's efficiency would be 25.0%.", "The shift exceeds the gap that it corrects, so the strength of the absorption near the edge is uncertain. In a magnet one shift for all transitions is crude, and those within an ion's own shell, which colour many such crystals, are missing. If p, d or f levels of Re form a band edge, spin–orbit coupling mixes them, which can brighten a weak or forbidden transition, though not one that parity forbids.", "HSE06 can hold up moments and open a false gap in a compound of a 4d or 5d metal that is really a metal, as many ruthenates and molybdates are.", "The remaining notes are on the crystal's structure and ground state.", "The lowest calculated mixture of competing phases rests on the fitted energy of Co, with which that metal's compounds are usually off by 0.1 eV for each of its atoms, and seldom by over 0.3. Alloys and other metal-rich compounds of Co are left out in r²SCAN+U, and one of them might lower the mixture.", "The crystal has moments on Re, which has no U, and in our tests on such compounds so narrow a gap in r²SCAN+U was typically a seventh of HSE06's."], "on_the_method": {"known_error": "Our tests don't cover a spectrum that fails its checks."}}, "run_times": {"this_property": ["HSE06 single point with band energies (20 atoms, 36 k-points, bands at 12 k-points, spin-polarised): 2.1 min on 16 vCPUs (AMD EPYC).", "r²SCAN+U single point with independent-particle optics, 2 runs (20 atoms, 200 k-points, spin-polarised): 2.1 min (1 k-point for the optics, 64 empty bands) and 31 min (96 empty bands) on 16 vCPUs (AMD EPYC).", "Together these used 9.4 vCPU-hours."]}}